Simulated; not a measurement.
{"guest": "B", "face": "Ru(0001)", "about": "B on the face and between the atoms under it. That bears on whether it gathers at the face of a growing film of Ru, or is buried in it. The face was cut from the crystal with a = 2.71, c = 4.28 Å.", "coverage": "1 B atom in the cell, or 1.7 on each nm²", "method": "Plane-wave PAW DFT in VASP 6.6.1, with its usual datasets at 450 eV. rev-vdW-DF2 made the structures, from the proposals of the learned potential PET-MAD. RPBE, BEEF-vdW and r²SCAN+rVV10 are single points on those, with all lengths scaled to each one's own lattice. The face is an ideal one, in a small cell with no other defect, and energies are electronic unless they say otherwise. The slab is Ru54, 10.6 Å thick with its lowest 18 atoms held, in a cell of 0.57 nm² by 24.2 Å. Its k-mesh is 3×3 for structures and 4×4 shifted for energies, which are extrapolated from a Gaussian smearing of 0.2 eV, and have a dipole correction. The slab's runs have no spin, and each state was tested for a magnet from one start in rev-vdW-DF2. Against rev-vdW-DF2's, lengths are +0.9% in RPBE, +0.8% in BEEF-vdW, -0.3% in r²SCAN+rVV10. A depth is measured from the surface that a ball of radius 4 Å traces as it rolls over the film's nuclei. An atom is on the face where that is negative, shallow down to 2.15 Å, and deep from there to 4.3 Å.", "search": "PET-MAD relaxed 56 starts of the atom, on the face and under it, and found 7 minima that leave the other atoms on their sites. DFT relaxed the lowest few of each zone. A zone's state is the lowest that ended there. Any structure in which whole planes of the film had slid was set aside, even if lower, since these values are for the unfaulted film. PET-MAD then tried 9 bands between near minima, and 48 pushes of the atom. A top is the highest saddle that DFT converged on the lowest route that was found between two states, and was followed down on both sides. A route may begin at any site on the face whose depth is less than −0.8 Å, since moves along the face are taken to be easier. A lower state or route may exist, and a hop this near the face needn't have the bulk's barrier. Last, as a test, each buried state with a film atom over 0.6 Å off its clean site was shaken at random, by about 0.08 Å an atom, and relaxed again. One such shake can miss an unstable state.", "known_errors": ["Our check against measurements, mostly quoted ones, had only lone atoms in pure metals, with no halogen and only two on a lattice site. It added the interstitials' zero-point energies. For the deepest H's energy against the enthalpy of solution in the bulk, in 14 cases (H), rev-vdW-DF2 was off by a mean 0.11 eV (24% of their mean size), and by 21% in the changes between them, which met our mark. The first figure is 42% in RPBE, 52% in BEEF-vdW and 23% in r²SCAN+rVV10. For the face's state against the deepest, beside the enthalpy of segregation, in 15 cases (C, S, Si and H), rev-vdW-DF2 was off by a mean 0.29 eV (23% of their mean size), and by 56% in the changes between them, which missed our mark. The first figure is 25% in RPBE, 25% in BEEF-vdW and 30% in r²SCAN+rVV10. Those on a lattice site were off by 0.70 eV (50%) and 0.75 eV (79%), against measurements that we had marked beforehand as weak.", "For the barriers against measured ones, most of which are of diffusion in the bulk and were set beside the inner hop's, in 15 cases (C, H, N and O), rev-vdW-DF2 was off by a mean 0.24 eV (18% of their mean size), and by 34% in the changes between them, which missed our mark. The first figure is 17% in RPBE, 19% in BEEF-vdW and 19% in r²SCAN+rVV10.", "In random samples, the differences between a case's states and tops moved by a mean 0.01 eV (1% of their mean size) and at most 0.10 eV, in 174 cases, with two more k-points each way in rev-vdW-DF2. Lone atoms' formation energies then moved by a mean 0.01 eV (1% of their mean size) and at most 0.14 eV, in 171 cases. The Bader charges' grid wasn't tested.", "Our DFT code, a second code with its own datasets, differed on the energies between states and tops by a mean 0.02 eV (1% of their mean size) and at most 0.14 eV, in 122 cases, and in r²SCAN+rVV10 by a mean 0.02 eV (1% of their mean size) and at most 0.15 eV, in 122 cases. It didn't repeat the formation energies.", "On lattice sites, a larger slab moved those differences in rev-vdW-DF2 by a mean 0.11 eV (13% of their mean size) and at most 0.53 eV, in 18 cases, and the formation energies by a mean 0.09 eV (5% of their mean size) and at most 0.59 eV, in 20 cases.", "Between the atoms, a larger slab moved those differences in rev-vdW-DF2 by a mean 0.08 eV (4% of their mean size) and at most 0.37 eV, in 9 cases, and the formation energies by a mean 0.05 eV (4% of their mean size) and at most 0.20 eV, in 9 cases.", "With three times the starts, on the same potential, 1 of 119 states and 1 of 15 tops were new or over 0.05 eV lower."], "states": {"on the face": {"formation_energy_eV": {"from": "BH3 less 3/2 H2, in the gas", "rev-vdW-DF2": -1.11, "RPBE": -0.85, "BEEF-vdW": -0.87, "r²SCAN+rVV10": -1.15, "range": "0.30 eV, 30% of their mean size", "signs": "agree"}, "in_rev-vdW-DF2": {"depth_Å": -1.53, "height_over_the_clean_face's_outermost_atoms_Å": 1.22, "nearest_neighbours_Å": {"Ru": [2.02, 2.02, 2.02]}, "bader_charge_e": 0.08, "largest_move_of_a_film_atom_Å": 0.09, "strain_energy_of_the_film_without_its_guests_on_the_structures_mesh_eV": 0.16, "wavenumbers_cm-1": "430 432 571", "it_and_its_neighbours_Å": "B 0.00 0.00 1.22; Ru 1.42 -0.82 0.05; Ru -1.42 -0.82 0.05; Ru 0.00 1.64 0.05"}}, "shallow": {"formation_energy_eV": {"from": "BH3 less 3/2 H2, in the gas", "rev-vdW-DF2": -0.38, "RPBE": -0.24, "BEEF-vdW": -0.31, "r²SCAN+rVV10": -0.35, "range": "0.14 eV, 44% of their mean size", "signs": "agree"}, "energy_over_that_on_the_face_eV": {"rev-vdW-DF2": 0.73, "RPBE": 0.61, "BEEF-vdW": 0.56, "r²SCAN+rVV10": 0.8, "range": "0.24 eV, 36% of their mean size", "signs": "agree"}, "in_rev-vdW-DF2": {"depth_Å": 0.59, "height_over_the_clean_face's_outermost_atoms_Å": -0.56, "nearest_neighbours_Å": {"Ru": [1.94, 2.11, 2.11, 2.19, 2.19]}, "bader_charge_e": 0.18, "largest_move_of_a_film_atom_Å": 1.03, "strain_energy_of_the_film_without_its_guests_on_the_structures_mesh_eV": 2.25, "wavenumbers_cm-1": "382 466 696", "it_and_its_neighbours_Å": "B 0.00 0.00 -0.56; Ru 0.00 -1.33 0.85; Ru -1.40 0.05 -2.13; Ru 1.40 0.05 -2.13; Ru 1.39 1.59 0.04; Ru -1.39 1.59 0.04"}}, "deep": {"formation_energy_eV": {"from": "BH3 less 3/2 H2, in the gas", "rev-vdW-DF2": 0.14, "RPBE": 0.25, "BEEF-vdW": 0.16, "r²SCAN+rVV10": 0.23, "range": "0.11 eV, 56% of their mean size", "signs": "agree"}, "energy_over_that_on_the_face_eV": {"rev-vdW-DF2": 1.25, "RPBE": 1.1, "BEEF-vdW": 1.02, "r²SCAN+rVV10": 1.38, "range": "0.36 eV, 30% of their mean size", "signs": "agree"}, "in_rev-vdW-DF2": {"depth_Å": 2.85, "height_over_the_clean_face's_outermost_atoms_Å": -3.1, "nearest_neighbours_Å": {"Ru": [2.02, 2.02, 2.02, 2.03, 2.03, 2.03]}, "bader_charge_e": -0.02, "largest_move_of_a_film_atom_Å": 0.15, "strain_energy_of_the_film_without_its_guests_on_the_structures_mesh_eV": 0.98, "wavenumbers_cm-1": "646 699 700", "it_and_its_neighbours_Å": "B 0.00 0.00 -3.10; Ru 0.00 -1.67 -4.23; Ru 1.45 0.83 -4.23; Ru -1.45 0.83 -4.23; Ru 0.00 1.68 -1.95; Ru -1.45 -0.84 -1.95; Ru 1.45 -0.84 -1.96"}}}, "barriers": {"rates": "By transition-state theory for one atom, at kT/h over the highest in free energy of the top and the two states, with no tunnelling or count of equivalent paths. Only that atom vibrates, harmonically and as in rev-vdW-DF2, with modes under 50 cm⁻¹ raised to that. At a top it has the two modes across its own motion.", "°C": [200, 300, 400], "from the face to the shallow state": {"route": "PET-MAD's route has 2 saddles, of which DFT tried the highest 1. DFT tried the tops of 2 routes.", "inward": {"barrier_eV": {"rev-vdW-DF2": 1.83, "RPBE": 1.67, "BEEF-vdW": 1.67, "r²SCAN+rVV10": 1.92, "range": "0.25 eV, 14% of their mean size"}, "rev-vdW-DF2_zero_point_change_to_the_top_eV": 0.0, "rev-vdW-DF2_prefactor_at_300_°C_per_s": "5.6e+12", "log10_rate_constant_per_s": {"rev-vdW-DF2": [-6.8, -3.4, -1.0], "RPBE": [-5.1, -2.0, 0.2], "BEEF-vdW": [-5.1, -2.0, 0.2], "r²SCAN+rVV10": [-7.7, -4.1, -1.6], "range": [2.6, 2.1, 1.8]}}, "outward": {"barrier_eV": {"rev-vdW-DF2": 1.11, "RPBE": 1.06, "BEEF-vdW": 1.12, "r²SCAN+rVV10": 1.11, "range": "0.06 eV, 5% of their mean size"}, "rev-vdW-DF2_zero_point_change_to_the_top_eV": 0.0, "rev-vdW-DF2_prefactor_at_300_°C_per_s": "5.9e+12", "log10_rate_constant_per_s": {"rev-vdW-DF2": [1.0, 3.1, 4.5], "RPBE": [1.5, 3.5, 4.8], "BEEF-vdW": [0.9, 3.0, 4.4], "r²SCAN+rVV10": [0.9, 3.0, 4.5], "range": [0.6, 0.5, 0.4]}}, "top_in_rev-vdW-DF2": {"depth_Å": -0.62, "height_over_the_clean_face's_outermost_atoms_Å": 0.26, "nearest_neighbours_Å": {"Ru": [1.9, 1.9, 1.9]}, "bader_charge_e": 0.5, "largest_move_of_a_film_atom_Å": 0.35, "strain_energy_of_the_film_without_its_guests_on_the_structures_mesh_eV": 1.58, "wavenumbers_cm-1": "741 743", "it_and_its_neighbours_Å": "B 0.00 0.00 0.26; Ru 1.64 0.95 0.12; Ru 0.00 -1.89 0.12; Ru -1.64 0.95 0.12"}, "minima_on_its_two_sides_in_rev-vdW-DF2": {"outer": {"is": "on the face", "depth_Å": -1.56, "eV_against_the_top_on_the_structures_mesh": -1.4}, "inner": {"is": "shallow", "depth_Å": 0.53, "eV_against_the_top_on_the_structures_mesh": -1.16}}}, "from the shallow state to the deep state": {"route": "PET-MAD's route has 2 saddles, of which DFT tried the highest 1.", "inward": {"barrier_eV": {"rev-vdW-DF2": 2.59, "RPBE": 2.47, "BEEF-vdW": 2.43, "r²SCAN+rVV10": 2.71, "range": "0.28 eV, 11% of their mean size"}, "rev-vdW-DF2_zero_point_change_to_the_top_eV": 0.01, "rev-vdW-DF2_prefactor_at_300_°C_per_s": "5.3e+12", "log10_rate_constant_per_s": {"rev-vdW-DF2": [-15.0, -10.2, -6.8], "RPBE": [-13.8, -9.1, -5.9], "BEEF-vdW": [-13.3, -8.8, -5.6], "r²SCAN+rVV10": [-16.3, -11.2, -7.6], "range": [3.0, 2.4, 2.0]}}, "outward": {"barrier_eV": {"rev-vdW-DF2": 2.07, "RPBE": 1.98, "BEEF-vdW": 1.96, "r²SCAN+rVV10": 2.12, "range": "0.16 eV, 8% of their mean size"}, "rev-vdW-DF2_zero_point_change_to_the_top_eV": -0.02, "rev-vdW-DF2_prefactor_at_300_°C_per_s": "8.3e+12", "log10_rate_constant_per_s": {"rev-vdW-DF2": [-9.0, -5.1, -2.4], "RPBE": [-8.1, -4.4, -1.8], "BEEF-vdW": [-7.8, -4.2, -1.6], "r²SCAN+rVV10": [-9.6, -5.6, -2.8], "range": [1.8, 1.4, 1.2]}}, "top_in_rev-vdW-DF2": {"depth_Å": 1.68, "height_over_the_clean_face's_outermost_atoms_Å": -2.03, "nearest_neighbours_Å": {"Ru": [1.86, 1.86, 1.86]}, "bader_charge_e": 0.75, "largest_move_of_a_film_atom_Å": 0.3, "strain_energy_of_the_film_without_its_guests_on_the_structures_mesh_eV": 2.25, "wavenumbers_cm-1": "876 879", "it_and_its_neighbours_Å": "B 0.00 0.00 -2.03; Ru -1.61 -0.93 -2.06; Ru 1.61 -0.93 -2.06; Ru 0.00 1.86 -2.06"}, "minima_on_its_two_sides_in_rev-vdW-DF2": {"outer": {"is": "shallow", "depth_Å": 0.53, "eV_against_the_top_on_the_structures_mesh": -2.53}, "inner": {"is": "deep", "depth_Å": 2.84, "eV_against_the_top_on_the_structures_mesh": -1.99}}}}, "run_times": ["rev-vdW-DF2 single points on a crystal at several volumes in VASP (2 atoms): 370 s on 16 vCPUs (AMD EPYC).", "RPBE single points on a crystal at several volumes in VASP (2 atoms): 45 s on 16 vCPUs (AMD EPYC).", "BEEF-vdW single points on a crystal at several volumes in VASP (2 atoms): 384 s on 16 vCPUs (AMD EPYC).", "r²SCAN+rVV10 single points on a crystal at several volumes in VASP (2 atoms): 132 s on 16 vCPUs (AMD EPYC).", "a search with the learned potential PET-MAD, 6 runs (54 to 55 atoms): 2 to 473 s each on 16 vCPUs (AMD EPYC, Intel Xeon).", "rev-vdW-DF2 relaxation of a slab in VASP, with the learned potential PET-MAD choosing the steps, 7 runs (54 to 55 atoms): 615 to 1,197 s each on 16 vCPUs (AMD EPYC, Intel Xeon).", "rev-vdW-DF2 single point on a slab in VASP, with Bader's charges by critic2, 7 runs (54 to 55 atoms): 617 to 943 s each on 16 vCPUs (AMD EPYC, Intel Xeon).", "RPBE, BEEF-vdW and r²SCAN+rVV10 single points on a slab in VASP, 6 runs (54 to 55 atoms): 2,839 to 4,935 s each on 16 vCPUs (AMD EPYC, Intel Xeon).", "rev-vdW-DF2 test for spin in VASP (54 atoms): 2,623 s on 16 vCPUs (AMD EPYC).", "rev-vdW-DF2 test for spin, force constants of a guest, and single point without it in VASP, 5 runs (55 atoms): 2,768 to 4,954 s each on 16 vCPUs (AMD EPYC, Intel Xeon).", "rev-vdW-DF2 search for a saddle in VASP, with the learned potential PET-MAD choosing the steps, 3 runs (55 atoms): 1,928 to 3,062 s each on 16 vCPUs (AMD EPYC).", "rev-vdW-DF2 relaxations from a saddle's two sides in VASP, with the learned potential PET-MAD choosing the steps, 2 runs (55 atoms): 3,835 to 4,665 s each on 16 vCPUs (AMD EPYC, Intel Xeon).", "rev-vdW-DF2 relaxation of a molecule, and its single points in four functionals, in VASP, 2 runs (2 to 4 atoms): 132 to 462 s each on 16 vCPUs (AMD EPYC)."]}